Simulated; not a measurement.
{"property": "binding of a point defect to a dislocation", "host": "GaP", "host_structure": "zinc-blende", "dislocation": "Lomer edge dislocation", "burgers_vector": "1/2⟨110⟩, 3.86 Å long", "line": "⟨110⟩", "glide_plane": "{001}", "core": "Ga core", "form": "5/7 ring (rings as seen along the line)", "defect": "Mn in place of Ga", "series": ["Substitutes for Ga, and its vacancy, at the Lomer edge dislocation (Ga core) in GaP, by defect", "Mn in place of Ga at the dislocations of GaP, by dislocation"], "definition": "The defect's energy in the perfect crystal less that at its best place found at the core, each over the same cell without it, so that a positive value means attraction. The defect is defined by the atoms added and removed, and may take any shape. The main value has the Fermi level at the middle of each method's own gap, and on each side the charge that HSE06 makes stable there, among those found. The cores' own bands keep their filling.", "cell": "A periodic cell of 560 atoms, 15.4 Å long along the line, has two straight dislocations of opposite sign. Each lies 19 Å from the nearest other, and the cell was strained to cancel its mean stress, except along the line. The two cores are chemically unlike, and can carry opposite charges, which shifts each one's electrostatic potential. One dislocation takes the defect.", "method": "Plane-wave PAW DFT in our DFT code, at 0 K, with no vibrations or spin–orbit coupling. Every run has a cutoff of 330 eV (the middle of its fade, and below the program's default for many elements) and Gaussian smearing of 0.01 eV. r²SCAN relaxed the structures, at its own lattice. The values in HSE06 and a dielectric-dependent r²SCAN hybrid (10.7% exact exchange, which is 1/ε∞ in r²SCAN) are single points on those. Each supercell's energy follows our DFT code's search for lower electronic states, magnetic ones included. The reference is a perfect supercell of 576 atoms with the same length along the line. Forces are under 0.02 eV/Å, at the k-point (¼, ¼, ¼). Charged cells have Kumagai and Oba's correction, with r²SCAN's static permittivity (a mean of 11.4), and the two cells are aligned by the potential at the atoms farthest from the cores. A charge counts only where our own test finds its carriers bound to the defect, and not spread through the cell or along a core. A carrier that only a hybrid's own relaxation would trap is missed.", "search": "At the core the learned potential PET-OMat made 54 relaxations, from unlike sites and from random leaps. At each charge of the main search another learned potential relaxed 33 starts. DFT relaxed 27 structures: the lowest of those and some sites picked for their strain or bonding, and at other charges its own lowest and some with a bond opened. The perfect crystal was searched likewise, with 6 in DFT. At the charge +1 at the core, HSE06 was also run on a structure of higher spin (4 P at 2.44–2.58 Å, 2.6 Å from the core's middle), which in r²SCAN has 5 μB and lies 0.03 eV above the best. Each hybrid that ran at that charge takes the lower of the two, which in HSE06 is that structure.", "known_errors": "This kind of calculation missed its small check against measurements. In Si, r²SCAN binds neutral O 44% and neutral B 90% more strongly than measured, and neutral Au 53% more weakly, though measurements average over sites. A weaker check of sites, mostly against images of nitride alloys, passed with 9 of 10: in eight cases in GaN, AlN and diamond (four from one experiment) r²SCAN puts the solute on the observed side of the core, as its size alone would, and in GaN it picks the dislocation that gathers more Al, but not the one that gathers more Mg. Binding energies in other hosts, and the charge levels, are unchecked. In 15 repeats, a cell with 1.8 times the atoms changed r²SCAN's binding by 0.025 eV (3%) on average, and by up to 0.08 eV (20%) for a charged dopant in GaAs. In 5, a longer line changed it by 0.016 eV (1%) on average. In 29 random cases, two searches from different seeds, one twice as wide and neither with exchanges of atoms, gave main values within 0.05 eV in 25. For a vacancy and an interstitial in SiC they differed by 0.6 and 0.7 eV (19 and 66%). In 6 cases the energy at some charge differed by over 0.1 eV, so the other charges and the levels are less sure. On 67 bindings in 14 semiconductors, r²SCAN in VASP differed by 0.024 eV (2%) on average, and at most by 0.18 eV (43%), for Cu in InP. That leaves out five in which VASP ended in another spin state, and those in which it gave no value. In 58 tests of r²SCAN, PBEsol and RPBE on small cells, these settings gave forces within 0.5% of those at 600 eV with the default cores.", "doubts": ["A charged defect's binding here includes the electrostatic potential of a charged line, which depends on the distance to the other core, and in a real crystal on its screening.", "Some of these results are doubtful; see the notes after them."], "charge": {"at_the_core": -1, "in_the_perfect_crystal": -1}, "binding_energy_eV": {"r²SCAN": 0.26, "HSE06": 0.34, "dielectric-dependent r²SCAN hybrid": 0.33}, "by_charge": {"+2": {"r²SCAN at the core": "4 P at 2.41–2.59 Å, 4.0 μB, but not stable while the clean core is neutral, so the core itself may hold these carriers", "r²SCAN in the perfect crystal": "4 P at 2.36 Å, 2.0 μB, and metastable, as freeing carriers to a band gains 0.14 eV"}, "+1": {"r²SCAN at the core": "4 P at 2.35–2.48 Å, 3.0 μB", "r²SCAN in the perfect crystal": "4 P at 2.36–2.37 Å, 3.0 μB", "binding_eV": {"r²SCAN": 0.92, "HSE06": 1.63}}, "0": {"r²SCAN at the core": "4 P at 2.36–2.46 Å, 4.0 μB", "r²SCAN in the perfect crystal": "4 P at 2.38 Å, 4.0 μB", "binding_eV": {"r²SCAN": 0.66, "HSE06": 0.75}}, "−1": {"r²SCAN at the core": "4 P at 2.49–2.53 Å, 5.0 μB", "r²SCAN in the perfect crystal": "4 P at 2.40 Å, 5.0 μB", "binding_eV": {"r²SCAN": 0.26, "HSE06": 0.34}}, "−2": {"r²SCAN at the core": "leaves electrons in a band", "r²SCAN in the perfect crystal": "leaves electrons in a band"}}, "charge_levels": {"about": "Transitions between the charges that count, in eV above the perfect crystal's valence edge, so with no shallow, hydrogen-like ones. HSE06 has only the charges that r²SCAN makes stable, or nearly so, in or near its gap, at the core or in the crystal. The core's are given only within the window in which the clean core stays neutral, as judged by the clean array's bands and by opening a bond to trap two carriers.", "r²SCAN": {"crystal's_gap": 1.85, "in_the_perfect_crystal": {"+1/0": 0.01, "0/−1": 0.26}, "window": [0.34, 1.14], "at_the_core": {"0/−1": 0.65}, "binding_eV_with_the_Fermi_level_at_the_window's_ends": [0.58, 0.26]}, "HSE06": {"crystal's_gap": 2.23, "in_the_perfect_crystal": {"0/−1": 0.23}, "window": [0.5, 1.59], "at_the_core": {"+1/−1": 0.75}, "binding_eV_with_the_Fermi_level_at_the_window's_ends": [0.83, 0.34]}}, "by_place": {"about": "r²SCAN's binding at each unlike place that it relaxed, with the charge 0 there and in the perfect crystal. It leaves out 1 where the defect didn't hold that charge or the other dislocation changed, which may be lower. ", "columns": ["x from the core's middle (Å)", "y", "the clean site's volume (% over the crystal's)", "nearest atoms", "binding (eV)"], "rows": [[-4.7, -1.4, 1.1, "4 P at 2.36–2.46 Å"], [2.2, 1.3, 10.5, "4 P at 2.42–2.62 Å", 0.6], [8.6, -1.3, 1.3, "4 P at 2.34–2.46 Å", 0.56], [-9.6, 7.0, 0.0, "4 P at 2.37–2.40 Å", 0.25, "between the dislocations"], [0.0, -4.6, -10.6, "4 P at 2.27–2.31 Å", 0.1], [1.4, -1.8, 3.7, "3 P + 1 Ga at 2.33–2.59 Å", -0.03]]}, "structures_in_r²SCAN": {"about": "Of the main states. Atoms are given in Å from the guest, with z along the line, and at the core y normal to {001}. The crystal's nearest neighbours are 2.36 Å apart. A Löwdin charge depends on its basis, and suits only a comparison of the two places.", "clean_core": {"period_ang": 3.86, "in_7.71_ang_of_line": {"rings_of_3_4_5_or_7_atoms": {"5": 4, "7": 4}, "atoms_without_their_four_usual_neighbours": {"Ga bonded to 1 Ga and 3 P": 4}}, "shortest_and_longest_bonds_ang": {"Ga–P": [2.27, 2.62], "Ga–Ga": [2.42, 2.42]}, "least_and_greatest_bond_angle_deg": [99, 133]}, "at_the_core": {"ang_from_the_core's_middle": 3.9, "side": "away from the extra half-plane (stretched)", "clean_site's_Voronoi_volume_percent_over_the_crystal's": 11.0, "clean_site's_neighbours": {"P": 4}, "electron's_potential_energy_at_the_clean_site_over_the_far_atoms'_eV": 0.03, "nearest_atoms": "4 P at 2.49–2.53 Å", "ang_off_its_site": 0.01, "host_atoms_that_moved_over_0.3_bonds": 0, "Lowdin_charge_e": 1.1, "moment_added_to_the_cell_muB": 5.0, "guest's_Hirshfeld_moment_muB": 4.43, "charge_correction_eV": 0.06, "atoms": ["Mn 0.00 0.00 0.00", "P 0.00 -1.54 -1.95", "P 0.00 -1.54 1.95", "P -2.00 1.55 0.00", "P 2.00 1.55 0.00", "Ga 0.00 -0.05 -3.83", "Ga 0.00 -0.05 3.84", "Ga -2.30 -2.63 1.94", "Ga -2.30 -2.63 -1.94", "Ga 2.30 -2.63 1.94", "Ga 2.30 -2.63 -1.94", "Ga -1.96 2.96 -1.91", "Ga 1.96 2.96 -1.91", "Ga -1.96 2.96 1.91", "Ga 1.96 2.96 1.91", "Ga -4.05 0.28 0.00", "Ga 4.05 0.28 0.00"]}, "in_the_perfect_crystal": {"nearest_atoms": "4 P at 2.40 Å", "ang_off_its_site": 0.0, "host_atoms_that_moved_over_0.3_bonds": 0, "Lowdin_charge_e": 1.06, "moment_added_to_the_cell_muB": 5.0, "guest's_Hirshfeld_moment_muB": 4.25, "charge_correction_eV": 0.06, "atoms": ["Mn 0.00 0.00 0.00", "P 1.13 -0.80 -1.95", "P 1.13 -0.80 1.95", "P 0.00 2.40 0.00", "P -2.26 -0.80 0.00", "Ga 0.02 -0.02 -3.85", "Ga 0.02 -0.02 3.85", "Ga -3.35 -0.02 -1.91", "Ga -1.10 3.16 -1.91", "Ga -3.34 -0.02 1.91", "Ga -1.10 3.16 1.91", "Ga 2.21 3.16 0.00", "Ga -2.24 -3.13 0.00", "Ga 3.33 -0.02 -1.94", "Ga 1.13 -3.13 -1.94", "Ga 3.33 -0.02 1.94", "Ga 1.13 -3.13 1.94"]}}, "notes_on_the_results": {"doubts": ["So whatever happens over about 5 Å from a core may owe more to the cell than to a lone dislocation.", "At +1 HSE06's state has a bond of the core opened beside the guest, as when the clean core traps two holes."]}, "run_times": ["r²SCAN relaxation of the host alone in the dipole's cell, with a search for lower electronic states, in our DFT code (560 atoms): 37 s on one H200.", "a search of a defect's sites and shapes, with the learned potential PET-OMat, 2 runs (560 to 576 atoms): 99 to 135 s each on 16 vCPUs (Intel Xeon).", "r²SCAN relaxation of the defect in the dipole's cell, with a search for lower electronic states, in our DFT code, 27 runs (560 atoms): 71 to 134 s each on one H100.", "relaxations with a learned potential, and not DFT, 10 runs (560 to 576 atoms): 4 to 13 s each on one shared H100.", "r²SCAN relaxation of the host after the guest has left, in the dipole's cell, with a search for lower electronic states, in our DFT code, 2 runs (560 atoms): 54 to 56 s each on one H100.", "HSE06 single point of the defect in the dipole's cell, with a search for lower electronic states, in our DFT code, 5 runs (560 atoms): 193 to 320 s each on one H100.", "HSE06 single point of the host alone in the dipole's cell, with a search for lower electronic states, in our DFT code (560 atoms): 84 s on one H200.", "r²SCAN relaxation of carriers that the clean core traps, in the dipole's cell, with a search for lower electronic states, in our DFT code (560 atoms): 41 s on one H200.", "HSE06 single point of carriers that the clean core traps, in the dipole's cell, with a search for lower electronic states, in our DFT code (560 atoms): 81 s on one H100.", "r²SCAN relaxation of carriers that the clean core traps, in the dipole's cell, with a search for lower electronic states, in our DFT code (560 atoms): 63 s on one H100.", "dielectric-dependent r²SCAN hybrid single point of the defect in the dipole's cell, with a search for lower electronic states, in our DFT code (560 atoms): 181 s on one H100.", "dielectric-dependent r²SCAN hybrid single point of the host alone in the dipole's cell, with a search for lower electronic states, in our DFT code (560 atoms): 104 s on one H200.", "r²SCAN relaxation of the host alone in the perfect supercell, with a search for lower electronic states, in our DFT code (576 atoms): 35 s on one H200.", "r²SCAN relaxation of the defect in the perfect supercell, with a search for lower electronic states, in our DFT code, 2 runs (576 atoms): 87 to 110 s each on one H100.", "r²SCAN relaxation of the defect in the perfect supercell, with a search for lower electronic states, in our DFT code, 4 runs (576 atoms): 66 to 100 s each on one H200.", "HSE06 single point of the defect in the perfect supercell, with a search for lower electronic states, in our DFT code, 4 runs (576 atoms): 196 to 309 s each on one H200.", "HSE06 single point of the host alone in the perfect supercell, with a search for lower electronic states, in our DFT code (576 atoms): 79 s on one H200.", "dielectric-dependent r²SCAN hybrid single point of the defect in the perfect supercell, with a search for lower electronic states, in our DFT code (576 atoms): 192 s on one H200.", "dielectric-dependent r²SCAN hybrid single point of the host alone in the perfect supercell, with a search for lower electronic states, in our DFT code (576 atoms): 112 s on one H200."]}